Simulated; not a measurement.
{"formula": "Sr4CoSbO8", "space_group": "Cmmm", "property": "Mössbauer parameters", "of": {"nucleus": "121Sb"}, "method": {"name": "r²SCAN", "program": "dft", "known_error": "In our tests its isomer shifts missed 16 measured ones by 0.5 mm/s on average, and its quadrupole couplings missed 83 measured ones of various elements, three of them Sb's, by 10% in the median."}, "notes": ["The parameters are for atoms at rest. Velocities are for the γ ray of 37.13 keV. They are calculated without the U, on the structure and in the magnetic order that r²SCAN+U gave. The coupling is eQVzz, for the ground level's tabulated quadrupole moment Q of −543 mb (Stone, IAEA, INDC(NDS)-0833, 2021).", "The hyperfine field rests on the calculated magnetic order, leaves out its orbital and dipolar parts, and isn't given as a value. At Sb in Pd₂MnSb it was 15% too large (Phys. Rev. C 13, OSTI 7362589).", "The isomer shift is against InSb, from the density at the nucleus by a straight line that is fitted to the measured shifts of 16 sites. In our tests that line put InSb itself at +0.47 mm/s, and not at zero. How well it ranks similar crystals hasn't been tested.", "Spin–orbit coupling is left out, which can move the gradients at and beside Sb. In our tests it moved some heavy elements' by next to nothing, and Bi's in Bi₂Se₃ by over half.", "The gradients are those of the magnetic state, whose order, uneven filling of the orbitals or slight distortion can give a site a gradient or an asymmetry that the structure's symmetry forbids.", "The remaining notes are on the crystal's structure and ground state.", "In our tests on oxides, the gap in r²SCAN with a U missed measured ones by 0.5 eV on average, and was about as often too wide as too narrow.", "r²SCAN+U can choose the wrong magnetic order, or give one to a crystal that really has none."], "caution": "The crystal's structure or ground state is in some doubt; see the notes after the results.", "structure": {"cell": {"a": 5.641, "b": 12.405, "c": 5.635}, "sites": [["Sr", "4i", 0, 0.3553, 0], ["Sr", "4j", 0, 0.142, 0.5], ["Co", "2a", 0, 0, 0], ["Sb", "2c", 0.5, 0, 0.5], ["O", "4i", 0, 0.1568, 0], ["O", "4j", 0, 0.3383, 0.5], ["O", "8o", 0.2547, 0, 0.2549]], "relaxed_in": "r²SCAN+U (U = 2.3 eV on Co)", "starting_structure": "a calculated one, made by putting other elements into a structure from the Materials Project or the Crystallography Open Database and relaxing it with the learned potential PET-OMat"}, "values": {"sites": {"Sb": {"isomer_shift_mm_per_s": 8.16, "quadrupole_coupling_mm_per_s": -0.24, "Vzz_1e21_V_per_m2": 0.54, "asymmetry": 0.36, "Vzz_axis": "along b (towards a neighbouring O)", "contact_hyperfine_field_T": null}}}, "ground_state": {"method": "r²SCAN+U", "program": "dft", "energy_above_hull_meV_per_atom": 0, "magnetic_order": "antiferromagnetic", "kind_of_order_is_decided_in_this_method": false}, "notes_on_the_results": {"notes": ["At Sb the calculation gives a contact hyperfine field of zero.", "By Löwdin's projections, Sb's valence shell holds 0.90 s and 1.81 p electrons, of which the p orbital along the axis of Vzz holds 0.61 electrons, and the two across it 0.60 each on average. These counts move charge from anions to cations, so they compare only between sites with like neighbours, and to about 0.03 electron. In our tests an imbalance of under 0.2 electron followed the gradient poorly. In a few test crystals an s electron was worth about −19 mm/s of shift, and a p electron +1.", "The remaining notes are on the crystal's structure and ground state.", "The electrons with a U may settle in several states, and this is the lowest that a search found in this cell."]}, "run_times": {"this_property": ["r²SCAN single point, 3 runs (28 atoms, spin-polarised): from 19 s (24 k-points) to 55 s (120 k-points) on 16 vCPUs (AMD EPYC), summing to 1.9 min.", "r²SCAN single point with electric field gradients (28 atoms, 120 k-points, spin-polarised): 52 s on 16 vCPUs (AMD EPYC).", "Together these used 45 vCPU-minutes."]}}